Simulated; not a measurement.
{"formula": "TaPtAl", "space_group": "F-43m", "property": "Seebeck coefficient against doping and temperature", "of": {"carriers": "holes"}, "method": {"name": "Boltzmann equation at a constant relaxation time, on r²SCAN's bands with spin–orbit coupling", "program": "The DFT code and BoltzTraP2 26.3.1", "known_error": "In our tests on 18 doped crystals with gaps under 1 eV in r²SCAN, it missed 76 measured coefficients by 24 μV/K in the median, and nine in ten by under 100."}, "notes": ["BoltzTraP2 interpolated the bands from 230 k-points that symmetry leaves distinct, and misses further points near the edges by about 2 meV.", "In an intermetallic compound of a transition metal, HSE06 can make the gap far too wide.", "Each mass is that of one parabolic band with as many holes and the same conductivity or Seebeck coefficient. Those are of the holes alone, and count the undoped crystal's own among them.", "While one sign of carrier conducts, the coefficient depends on how the relaxation time changes with energy, and not on its length. The second set of values has scattering in proportion to the density of states, which in doped crystals missed measurements by more, nearly always falling short, and sometimes had the wrong sign.", "The highest power factor is sought among the dopings of 10¹⁷ to 10²¹ per cm³ that give the coefficient the carriers' own sign, and leave the Fermi level within 0.5 eV of the gap.", "Doping only moves the Fermi level in the static crystal's bands, which is crude at 10²¹ per cm³. Phonon drag and polarons are left out, and whether the crystal can be so doped or so heated isn't calculated.", "The remaining notes are on the crystal's structure and ground state.", "In an intermetallic compound, boride, carbide or silicide of a transition metal, the gap in r²SCAN can be too wide as well as too narrow.", "With spin–orbit coupling a gap in r²SCAN is usually too narrow, so it needn't be nearer the real one than the gap without."], "caution": "Some of these results are doubtful; see the notes after them.", "values": {"net_doping_per_cm3": [1e+18, 1e+19, 1e+20, 1e+21], "seebeck_coefficient_microvolt_per_K": {"300 K": [568, 370, 184, 44], "600 K": [636, 455, 260, 91], "900 K": [65, 457, 312, 136]}, "seebeck_coefficient_with_scattering_by_density_of_states_microvolt_per_K": {"300 K": [513, 317, 136, 24], "600 K": [519, 404, 213, 47], "900 K": [-296, 259, 255, 74]}, "conductivity_over_relaxation_time_1e18_per_ohm_m_s": {"300 K": [0.071, 0.7, 6.9, 56], "600 K": [0.065, 0.64, 6.3, 52], "900 K": [0.23, 0.58, 5.3, 44]}, "undoped_seebeck_coefficient_microvolt_per_K": {"600 K": -124, "900 K": -85}, "undoped_seebeck_coefficient_with_scattering_by_density_of_states_microvolt_per_K": {"600 K": -514, "900 K": -347}, "undoped_conductivity_over_relaxation_time_1e18_per_ohm_m_s": {"600 K": 0.014, "900 K": 0.24}, "undoped_carriers_of_each_sign_per_cm3": {"600 K": 8.2e+16, "900 K": 1.6e+18}, "fermi_level_below_the_valence_band_top_eV": {"300 K": [-0.11, -0.05, 0.03, 0.19], "600 K": [-0.27, -0.15, -0.02, 0.17], "900 K": [-0.4, -0.28, -0.09, 0.13]}, "conductivity_mass_in_electron_masses": {"300 K": [0.4, 0.4, 0.41, 0.5], "600 K": [0.44, 0.44, 0.45, 0.55], "900 K": [0.52, 0.52, 0.53, 0.64]}, "seebeck_mass_in_electron_masses": {"300 K": [1.8, 1.8, 1.8, 1.5], "600 K": [1.7, 1.7, 1.7, 1.6], "900 K": [1.7, 1.7, 1.7, 1.8]}, "highest_power_factor_over_relaxation_time_1e10_W_per_m_K2_s": {"300 K": 25, "600 K": 54, "900 K": 83}, "doping_at_that_power_factor_per_cm3": {"300 K": 2e+20, "600 K": 4e+20, "900 K": 7e+20}, "seebeck_coefficient_at_that_power_factor_microvolt_per_K": {"300 K": 140, "600 K": 160, "900 K": 164}, "gap_of_these_bands_eV": 0.71}, "structure": {"cell": {"a": 6.035}, "sites": [["Ta", "4a", 0, 0, 0], ["Pt", "4c", 0.25, 0.25, 0.25], ["Al", "4b", 0.5, 0.5, 0.5]], "relaxed_in": "r²SCAN", "starting_structure": "a calculated one from the Alexandria database"}, "ground_state": {"method": "r²SCAN", "program": "dft", "energy_above_hull_meV_per_atom": 26, "magnetic_order": "none"}, "notes_on_the_results": {"notes": ["The undoped crystal's own electrons and holes change the coefficient by 10 μV/K or more up to 10¹⁸ per cm³ at 600 K and up to 10¹⁹ at 900 K, and the second set's often at heavier doping and lower temperature too. Those values hang on the gap, and on giving electrons and holes the same relaxation time. HSE06 gives these bands a gap of 1.12 eV.", "The bands have a gap of 0.71 eV, against a gap of 0.82 eV without spin–orbit coupling.", "Within 0.3 eV of their top, the valence bands have maxima at W (6 valleys, in one spin–orbit branch), at X (3 valleys, in one spin–orbit branch, 0.07 eV lower) and at X (3 valleys, 0.27 eV lower). Valleys with a barrier of under 15 meV between them count as one. Where the coupling parts the spins, a valley that is named for a point may lie beside it.", "The undoped values hang on the gap, and the coefficient above all on the assumption that electrons and holes have the same relaxation time. At 600 K they hold only for a perfect crystal, since a real one's defects can outnumber so few carriers. At 300 K the gap is too wide for the sums to give them."]}, "run_times": {"this_property": ["r²SCAN+SOC single point with band energies, 4 runs (3 atoms, 7×7×7 k-mesh): from 7 s (bands at 35 k-points) to 25 s (bands at 95 k-points) on 4 vCPUs (Intel Xeon), summing to 67 s.", "BoltzTraP2, band interpolation and Boltzmann transport (3 atoms, 10 bands, 230 irreducible k-points): 21 s on 4 vCPUs (AMD EPYC).", "BoltzTraP2, band interpolation and search for valleys (3 atoms, 10 bands, 230 irreducible k-points): 21 s on 4 vCPUs (AMD EPYC).", "Together these used 7.3 vCPU-minutes."]}}